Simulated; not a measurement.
{"formula": "Ti2VZn", "space_group": "P4/mmm", "property": "optical response and colour of a metal", "method": {"name": "r²SCAN", "program": "dft", "known_error": "In our tests on 21 metals, its reflectance near 633 nm missed the measured one by 4 percentage points in the median, but by 19 to 28 in copper, TiN and AuAl₂, and in an earlier test by 38 in VN."}, "notes": ["The spectrum is that of independent particles, without local fields or spin–orbit coupling. The free electrons' damping isn't calculated, but taken as 0.1 eV. The transitions between bands are smeared by 0.1 eV, and their lifetimes, which would smooth peaks and dips, are left out.", "A reflectance is a flat surface's at normal incidence, and the colour is that of its mirror reflection in daylight. They and ε are means over polarisations. The film is free-standing and has that mean ε, and the sunlight is AM1.5G. The sphere is far smaller than the wavelength, and a value for a range is a mean over photon energy. The dip is the lowest clear local minimum from 390 to 750 nm, and its place is only rough.", "These are the figures of the magnetic order that is given, and can change much with that order. The plasma energy and colour can be far off if the moments are false.", "The lowest plasmon is taken as the first energy at which ε₁ rises through zero with an ε₂ under 2, or under 5 if that zero is sharp. The strongest peak of energy loss can lie far higher. Over 8 eV ε₁ often grazes zero, so the plasmon can be many eV wide, and another zero could have counted. Its energy hasn't been tested against measurement.", "The remaining notes are on the crystal's structure and ground state.", "r²SCAN can give a metal moments that are too large, or that the real one lacks, and can choose the wrong order."], "caution": "The crystal's structure or ground state is in some doubt; see the notes after the results.", "values": {"unscreened_plasma_energy_of_free_electrons_eV": 1.98, "least_unscreened_plasma_energy_over_polarisations_eV": 1.67, "polarisation_of_plasmon_and_onset": "across c", "lowest_plasmon_eV": 16.33, "interband_onset_eV": null, "reflectance_percent": {"450 nm": 50, "550 nm": 48, "633 nm": 51, "650 nm": 52}, "permittivity_at_633_nm": {"ε1": 3.7, "ε2": 19}, "dip_in_reflectance": {"wavelength_nm": 570, "reflectance_percent": 48}, "interband_ε2": {"0.5 eV": 72, "0.75 eV": 44, "1 eV": 24, "1.25 eV": 23, "1.5 eV": 24, "2 eV": 18, "3 eV": 18, "5 eV": 7.3}, "colour_CIELAB": {"L*": 75, "a*": 1, "b*": -1, "C*": 2}, "sunlight_absorbed_by_an_opaque_piece_percent": 46, "daylight_through_a_10_nm_film_percent": 24, "width_of_hyperbolic_range_eV": 0.0, "absorption_of_a_small_sphere_in_water_um2_per_um3": {"400 to 700 nm": 12, "700 to 1350 nm": 5.0}, "mean_interband_ε2_from_800_to_2500_nm": 34}, "structure": {"cell": {"a": 3.159, "c": 6.291}, "sites": [["Ti", "2g", 0, 0, 0.2505], ["V", "1c", 0.5, 0.5, 0], ["Zn", "1d", 0.5, 0.5, 0.5]], "relaxed_in": "r²SCAN", "starting_structure": "a calculated one from the Alexandria database"}, "ground_state": {"method": "r²SCAN", "program": "dft", "energy_above_hull_meV_per_atom": 0, "magnetic_order": "antiferromagnetic"}, "notes_on_the_results": {"notes": ["The free electrons' plasma energy is 1.98 eV (2.1 across c and 1.7 along c). The plasmon is given for light polarised across c, where the crystal conducts best. That polarisation's ε₁ first rises through zero at 0.15 eV, but with an ε₂ of 231 that is too damped to count as a plasmon. The lowest zero that is sharp, or has little loss, is the plasmon at 16.33 eV.", "Up to 8 eV, the mean ε₂ of the transitions between bands has a local peak of 7.5 at 6.6 eV. For light polarised across c, the ε₂ of the transitions between bands is already over 1 at 0.3 eV, the lowest energy that is looked at, so no onset is given. A clear window, in which it stays under 1 just above the plasmon, is looked for only where the plasmon lies under 5 eV.", "The absorption of a small sphere of it in water has no strong, clear peak between 0.5 and 5 eV, but rises to 71 μm² per μm³ by 5 eV. The sphere's plasmon needs ε₁ near −3.5 and a small ε₂.", "From 5.79 eV to 6.36 eV, ε₁ is negative for one polarisation and positive for another, and that is the widest of several such stretches. But to count as hyperbolic it has to be larger in size than ε₂ in both, and no such range is 0.05 eV wide. Within that stretch it comes nearest at 6.04 eV, where ε is 1.6 + 6.3i across c and −1.2 + 4.0i along c.", "The remaining notes are on the crystal's structure and ground state.", "Against the structure on which the magnetic orders were first compared, the lowest one's relaxation strains the crystal by up to 1.7% and shifts atoms by up to 0.05 Å."]}, "run_times": {"this_property": ["r²SCAN single point with independent-particle optics (8 atoms, 1,728 k-points, 119 bands, k·p interpolation between the k-points, spin-polarised): 78 s on 16 vCPUs (AMD EPYC)."]}}